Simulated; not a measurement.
{"step": "cyclo[C(CH2CH3)CH(O)CHCHCH]* + O* → cyclo[C(CHCH3)CH(O)CHCHCH]* + OH*", "face": "Rh(100)", "about": "Part of a network of reactions for the thermal atomic layer deposition of Rh on itself. The slab was cut from the crystal at rev-vdW-DF2's lattice (a = 3.811 Å), and is 7.6 Å thick, with its lowest 60% of atoms held. In rev-vdW-DF2 its surface energy is 14% above that of the lowest face that was tried, (111). In rev-vdW-DF2's tests of this slab with Cl, CO and an adatom, a finer k-mesh than the energies' moved an energy of adsorption by up to 0.01 eV (0.6%), a wider cell (where the site was the same) by 0.007 eV (0.4%), and more held layers by 0.02 eV (1.1%), where the percentages are of those energies' mean size.", "method": "Plane-wave PAW DFT in our DFT code. rev-vdW-DF2 made the structures and vibrations, from starts that learned potentials proposed, and r²SCAN+rVV10, optB88-vdW and RPBE are single points on those structures. optB88-vdW is close kin to rev-vdW-DF2, so their agreement shows little, and RPBE has no dispersion, so it binds large fragments too weakly. A star marks what is adsorbed. Each fragment is alone in its cell on a clean face, where a film that grows is crowded and rough. Energies are electronic, with no zero-point energy unless they say so. The slab is Rh80, with its lowest 48 atoms held, in a cell of 1.16 nm² by 25 Å, with a dipole correction. Its k-mesh is 2×2 shifted for structures and 3×3 for energies, which are extrapolated from a Gaussian smearing of 0.2 eV. Each energy had a search for lower electronic states. rev-vdW-DF2's also tested for a magnet, and the other methods have spin only where it found one. Wavenumbers are with the slab held still, so by the reduced mass the stretch of a bond to one of its atoms is too low, by up to about half where that atom is much the lighter. Reactants and products are each at their lowest found, and apart, from runs that aren't among those timed here. Atoms count as bonded within 1.22 times the sum of their covalent radii plus 0.1 Å, and hollows of different stacking aren't told apart.", "search": "The learned potential PET-MAD began 18 scans and 40 guesses with the bonds half made, and refined the lowest, which it also tried at 24 other places. Another learned potential climbed from 32 copies of the lowest tops. DFT tried 4 of the lowest paths, and a lower one may exist. Moves between sites and conformers are taken to be faster than the step. One calculator jumped between all these structures, which is the likely cause of any warning on its trajectory's energy.", "known_errors": ["Against 15 barriers of small molecules on Ru, Rh, Ir and NiAl, derived from measurements (three are those of functionals that match molecular beams, one of them RPBE), the mean absolute error was 0.41 eV (46% of the mean size) in rev-vdW-DF2, 0.50 (55%) in r²SCAN+rVV10, 0.35 (39%) in optB88-vdW and 0.16 (18%) in RPBE. On average rev-vdW-DF2 put the 7 from the gas 0.56 eV (77%) too low, the 5 splittings on the surface 0.29 eV (31%) too low and the 3 recombinations 0.28 eV (22%) too high. In rev-vdW-DF2, 29 differences between them of over 0.2 eV (0.87 on average) were 58% off, and 86% had the right sign. So rev-vdW-DF2 missed our pass mark (0.2 eV and 25%, with differences under 50% off and 85% right in sign). RPBE met it. Trends between faces are barely tested. No measured case had a halogen, a precursor or a large ligand, or was on Mo or a silicide.", "A random 162 steps were searched again on PET-MAD alone, about three times as hard and from another seed. In rev-vdW-DF2 its top was over 0.1 eV lower (about 14% of a typical barrier) in 24, and that much higher in 11. Only 10 of the lower ones were converged saddles that lead to the products, and those were at most 0.5 eV lower.", "As a test of the program alone, VASP made r²SCAN+rVV10 single points on the same structures for 1099 steps of smaller fragments without spin. Its barriers differed from our DFT code's by a mean 0.004 eV (0.6% of their mean size), and by at most 0.03."], "outcome": "The top is a saddle that was converged on DFT's forces, with a negative curvature along its mode. DFT relaxations from its two sides gave the structures before and after it. Those could stop at 0.05 eV/Å, so either may be a shelf and no true minimum.", "top_above_the_reactants_eV": {"rev-vdW-DF2": 0.91, "r²SCAN+rVV10": 1.03, "optB88-vdW": 0.93, "RPBE": 0.86, "range": "0.17 eV, 18% of their mean size (0.12 eV without RPBE)"}, "reaction_energy_eV": {"rev-vdW-DF2": -0.16, "r²SCAN+rVV10": -0.16, "optB88-vdW": -0.15, "RPBE": -0.2, "range": "0.05 eV, 30% of their mean size (0.01 eV without RPBE)", "signs": "agree"}, "rates": {"about": "By transition-state theory, at kT/h over the highest in free energy of the top and the two sides, with no tunnelling, diffusion or count of equivalent paths. Where two fragments meet, a constant is per site, and is to be multiplied by both coverages. The adsorbate's atoms vibrate harmonically on a rigid slab, with imaginary modes and those under 50 cm⁻¹ raised to that, which understates the entropy of what is loosely bound.", "°C": [200, 300, 400], "forward": {"rev-vdW-DF2_zero_point_change_to_the_top_eV": -0.11, "rev-vdW-DF2_prefactor_over_the_top_at_300_°C_per_s": "2.5e+12", "log10_rate_constant_per_s": {"rev-vdW-DF2": [3.8, 5.3, 6.4], "r²SCAN+rVV10": [2.6, 4.3, 5.5], "optB88-vdW": [3.7, 5.2, 6.3], "RPBE": [4.4, 5.8, 6.8], "range": [1.8, 1.5, 1.3], "range_without_RPBE": [1.2, 1.0, 0.9]}}, "backward": {"rev-vdW-DF2_zero_point_change_to_the_top_eV": -0.11, "rev-vdW-DF2_prefactor_over_the_top_at_300_°C_per_s": "2.6e+12", "log10_rate_constant_per_s": {"rev-vdW-DF2": [2.1, 3.9, 5.2], "r²SCAN+rVV10": [1.0, 3.0, 4.4], "optB88-vdW": [2.1, 3.9, 5.2], "RPBE": [2.3, 4.1, 5.3], "range": [1.3, 1.1, 0.9], "range_without_RPBE": [1.1, 0.9, 0.8]}}}, "in_rev-vdW-DF2": {"apart": {"cyclo[C(CH2CH3)CH(O)CHCHCH]*": "C to 1 Rh (×4); O to 2 Rh", "O*": "O to 4 Rh", "cyclo[C(CHCH3)CH(O)CHCHCH]*": "C to 1 Rh (×5); O to 1 Rh", "OH*": "O to 2 Rh"}, "along_the_path": {"before": {"eV_against_the_top_on_the_structures_mesh": -0.97, "parting_C5–H7_Å": 1.1, "forming_H7–O18_Å": 2.91, "bonded": "C to 1 Rh (×4); O to 2 Rh; O to 4 Rh"}, "top": {"eV_against_the_top_on_the_structures_mesh": 0.0, "parting_C5–H7_Å": 1.36, "forming_H7–O18_Å": 1.2, "bonded": "C to 1 Rh (×4); O to 2 Rh (×2)"}, "after": {"eV_against_the_top_on_the_structures_mesh": -0.33, "parting_C5–H7_Å": 2.08, "forming_H7–O18_Å": 0.99, "bonded": "C to 1 Rh (×3); O to 2 Rh (×2)"}}, "at_the_top": {"bonds_to_the_slab_Å": {"C8–Rh(s)": [2.35], "C9–Rh(s)": [2.18], "C11–Rh(s)": [2.19], "C13–Rh(s)": [2.1], "O17–Rh(s)": [2.09, 2.09], "O18–Rh(s)": [1.98, 1.99]}, "own_bonds_Å": {"C1–C5": 1.52, "C5–H7": 1.36, "C5–C8": 1.43, "C8–C9": 1.45, "C9–C11": 1.48, "C11–C13": 1.44, "C8–C15": 1.54, "C13–C15": 1.53, "C15–O17": 1.44, "H7–O18": 1.2}, "bader_charge_e": -1.12, "bader_charges_e": {"C1": 0.03, "C5": -0.1, "C8": -0.07, "C9": -0.1, "C11": -0.1, "C13": -0.1, "C15": 0.49, "O17": -0.93, "O18": -0.84}, "work_function_eV": {"clean": 5.37, "with_it": 4.54}, "d_band_centre_of_the_bonded_atoms_when_clean_eV": -1.69, "largest_move_of_a_slab_atom_Å": 0.16, "wavenumbers_cm-1": "1265i 64 114 124 159 191 204 241 288 334 354 374 377 407 447 505 546 584 613 649 715 777 800 824 843 899 912 948 964 978 1035 1038 1047 1152 1159 1187 1220 1246 1251 1275 1310 1347 1360 1417 1438 1450 2866 2907 2956 2990 2994 3014 3020 3068", "structure_Å": "C1 0.00 0.00 3.74; H2 -0.29 -0.74 2.98; H3 -0.92 0.40 4.18; H4 0.56 -0.53 4.53; C5 0.82 1.11 3.13; H6 0.90 2.04 3.72; H7 -0.10 1.54 2.22; C8 2.02 0.79 2.43; C9 2.45 -0.54 2.07; H10 1.90 -1.43 2.39; C11 3.93 -0.56 2.02; H12 4.50 -1.45 2.32; C13 4.42 0.78 2.15; H14 5.40 1.02 2.57; C15 3.25 1.71 2.47; H16 3.36 2.11 3.50; O17 3.16 2.88 1.63; O18 -1.03 1.65 1.46; Rh(s) 1.80 0.26 0.15; Rh(s) 4.52 0.31 0.10; Rh(s) 1.78 3.00 0.07; Rh(s) 4.54 3.01 0.06; Rh(s) -0.92 0.24 0.06; Rh(s) -0.91 3.06 0.08"}}, "run_times": ["a search for a fragment's poses with the learned potential PET-MAD (97 atoms): 724 s on 16 vCPUs (AMD EPYC).", "a search for a step's saddles with the learned potential PET-MAD (98 atoms): 1,785 s on 16 vCPUs (AMD EPYC).", "rev-vdW-DF2 search for a saddle and its ends in our DFT code, with the learned potential PET-MAD choosing the steps, 2 runs (98 atoms): 740 to 1,289 s each on 16 vCPUs (AMD EPYC).", "rev-vdW-DF2 relaxation of a slab in our DFT code (80 atoms): 67 s on 16 vCPUs (Intel Xeon).", "rev-vdW-DF2 single point on a slab in our DFT code, with a search for lower electronic states, 3 runs (80 to 98 atoms): 36 to 704 s each on 16 vCPUs (AMD EPYC).", "r²SCAN+rVV10 single point on a slab in our DFT code, with a search for lower electronic states, 2 runs (80 to 98 atoms): 157 to 277 s each on 16 vCPUs (AMD EPYC, Intel Xeon).", "optB88-vdW single point on a slab in our DFT code, with a search for lower electronic states, 2 runs (80 to 98 atoms): 129 to 252 s each on 16 vCPUs (Intel Xeon).", "RPBE single point on a slab in our DFT code, with a search for lower electronic states, 2 runs (80 to 98 atoms): 50 to 153 s each on 16 vCPUs (AMD EPYC, Intel Xeon).", "searches for saddles and their ends with a learned potential, and not DFT (98 atoms): 22 s on one shared H100.", "rev-vdW-DF2 force constants of an adsorbate by finite differences in our DFT code, 3 runs (98 atoms): 701 to 946 s each on 16 vCPUs (AMD EPYC)."]}